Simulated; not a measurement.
{"formula": "Ba2Au2Al6Ge3", "space_group": "I4mm", "property": "orbital make-up of the electronic states", "method": {"name": "r²SCAN, with Löwdin's projections of the states", "program": "our DFT code", "known_error": "In our tests on 61 crystals, our DFT code and VASP agreed within 0.05 eV on a centre and 1 point on a share nine times in ten, but another choice of orbitals often changes a share by 10 to 60% of itself, and typically moves a centre by 0.1 eV, or by 0.3 for an early metal's d and 0.7 for a metal's p."}, "notes": ["Our DFT code projects the states on free atoms' orbitals, made orthogonal by Löwdin's method, and our own script averages over energy, so counts and shares are approximate.", "A shell's centre is the mean energy of the middle 80% of its filled states, over all its element's atoms, and its marks are the means around their 10% and 90% points. Its count includes its share of the bonds, so a formally empty shell has one too.", "Energies are from the Fermi level, and states are counted down to −12 eV, or −17 for Ba 5p, Al 3p, Ge 4s and Ge 4p. A shell may have gaps between its marks, so its centre is a mean and needn't be a level. Weight in a distant band can pull a mark far out, and the centre too.", "Densities of states are of both spins, and are converged to about 5%, except beside narrow peaks and in dips. Those at the Fermi level are averaged over about 0.1 eV, so beside a steep edge they take in its tail.", "The rest of the states lies in shells that aren't named, such as most elements' outer s, or in no orbital, as between the atoms. Most metals' empty p shells aren't projected on, so their neighbours' counts and shares take in part of that weight.", "The empty d shell of Ba is projected on for the shares, and not for the counts.", "The d shell of Ba is wide enough to take in part of the neighbours' states, so its weight at the Fermi level can be too high.", "These states are calculated without spin–orbit coupling, which would split Au 5d and Ba 5p."], "structure": {"cell": {"a": 4.325, "c": 30.632}, "sites": [["Ba", "2a", 0, 0, 0], ["Ba", "2a", 0, 0, 0.2949], ["Au", "2a", 0, 0, 0.1438], ["Au", "2a", 0, 0, 0.5497], ["Al", "4b", 0, 0.5, 0.0958], ["Al", "4b", 0, 0.5, 0.1903], ["Al", "4b", 0, 0.5, 0.4067], ["Ge", "2a", 0, 0, 0.456], ["Ge", "2a", 0, 0, 0.7398], ["Ge", "2a", 0, 0, 0.8603]], "relaxed_in": "r²SCAN", "starting_structure": "a calculated one, made by putting other elements into a structure from the Materials Project or the Crystallography Open Database and relaxing it with the learned potential PET-OMat"}, "values": {"filled_shells": {"Ba 5p": {"electrons_per_atom": 5.9, "centre_eV": -13.95, "lower_mark_eV": -14.4, "upper_mark_eV": -12.7}, "Au 5d": {"electrons_per_atom": 9.6, "centre_eV": -5.93, "lower_mark_eV": -7.1, "upper_mark_eV": -4.5}, "Al 3p": {"electrons_per_atom": 2.1, "centre_eV": -4.18, "lower_mark_eV": -9.4, "upper_mark_eV": -0.8}, "Ge 4s": {"electrons_per_atom": 1.4, "centre_eV": -8.39, "lower_mark_eV": -10.6, "upper_mark_eV": -3.2}, "Ge 4p": {"electrons_per_atom": 3.4, "centre_eV": -2.87, "lower_mark_eV": -6.3, "upper_mark_eV": -0.8}}, "states_at_the_fermi_level_per_eV_per_atom": 0.22, "mean_states_per_eV_per_atom_in_ranges_from_the_fermi_level": {"−1.5 to 0 eV": 0.34, "−0.3 to 0 eV": 0.24, "0 to 0.3 eV": 0.24, "0 to 1.5 eV": 0.27}, "shares_at_the_fermi_level_percent": {"Al 3p": 35, "Ba 5d": 20, "Ge 4p": 18, "Au 5d": 3, "Ge 4s": 2, "the rest": 22}, "states_at_the_fermi_level_per_eV_per_atom_of_its_element": {"Ba 5d": 0.28, "Au 5d": 0.046, "Al 3p": 0.17, "Ge 4s": 0.019, "Ge 4p": 0.18}}, "ground_state": {"method": "r²SCAN", "program": "our DFT code", "energy_above_hull_meV_per_atom": 15, "magnetic_order": "none"}, "notes_on_the_results": {"notes": ["Within 1.5 eV of the Fermi level the density of states, per eV and atom and averaged over about 0.1 eV, is highest (0.43) at −0.90 eV. Within 1.5 eV of the Fermi level it is lowest (0.13) at +0.80 eV."]}, "run_times": {"this_property": ["Our DFT code, r²SCAN single point with density of states, 2 runs (13 atoms, 8×8×8 k-mesh, 15×15×15 k-mesh for the density of states): 69 to 79 s each on 16 vCPUs (AMD EPYC).", "Of these, the runs added for the analysis of the shells (methods run: r²SCAN) used 21 vCPU-minutes.", "Of these, the runs added for the analysis of the Fermi level (methods run: r²SCAN) used 18 vCPU-minutes.", "A calculation may also rest on runs that weren't added for it."]}}